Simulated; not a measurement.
{"formula": "SrLa2Mn3O9", "space_group": "P-3c1", "property": "Bader charges", "method": {"name": "r²SCAN+U (U = 1.7 eV on Mn), with Bader's analysis of the density", "program": "our DFT code", "known_error": "In our tests on over 100 crystals, our DFT code's and VASP's mean charges of an element differed by 0.01 e in the median, and by about 0.3 e at most, in perchlorates, where our DFT code's match a calculation with all the electrons."}, "notes": ["A Bader charge is not an oxidation state: in a salt it's usually smaller, and in an alloy it also counts how the atoms share the space.", "Our own script averages the atoms' charges, and gives any maximum of the density on a bond between two like atoms of a non-metal or metalloid to those atoms.", "Electrons between the atoms, as in an electride, count as an atom's unless the density has a maximum there.", "The remaining notes are on the crystal's structure and ground state.", "r²SCAN+U can choose the wrong magnetic order, or give one to a crystal that really has none."], "caution": "The crystal's structure or ground state is in some doubt; see the notes after the results.", "values": {"mean_charges_e": {"Sr": 1.62, "La": 2.16, "Mn": 1.87, "O": -1.28}, "mean_basin_volumes_Å3": {"Sr": 15.3, "La": 17.3, "Mn": 7.0, "O": 11.6}}, "structure": {"cell": {"a": 5.512, "c": 13.348}, "sites": [["Sr", "2a", 0, 0, 0.25], ["La", "4d", "1/3", "2/3", 0.0852], ["Mn", "2b", 0, 0, 0], ["Mn", "4d", "1/3", "2/3", 0.3327], ["O", "6f", 0.4627, 0, 0.25], ["O", "12g", 0.1182, 0.3365, 0.9198]], "relaxed_in": "r²SCAN+U (U = 1.7 eV on Mn)", "starting_structure": "a calculated one from the Alexandria database"}, "ground_state": {"method": "r²SCAN+U", "program": "our DFT code", "energy_above_hull_meV_per_atom": 0, "magnetic_order": "ferromagnetic"}, "notes_on_the_results": {"notes": ["The remaining notes are on the crystal's structure and ground state.", "The Mn ions lie on a symmetry axis and, by a rough count from the net moment, may have their d level partly filled, and no run started from a Jahn–Teller distortion that alternates from ion to ion. So r²SCAN+U could have missed a gap that needs such a distortion, or an order of the orbitals or charges.", "The crystal comes out as a metal with its U, which suits insulators: a U favours moments, and an order of charges or orbitals that would open a gap can be missed."]}, "run_times": {"this_property": ["Our DFT code, r²SCAN+U single point with Bader charges (30 atoms, 243 k-points, spin-polarised): 56 s on 16 vCPUs (AMD EPYC)."]}}